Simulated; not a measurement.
{"material": "amorphous SiO₂/largely crystalline HfO₂ with an oxide layer of 50% Ge and 50% Nb", "family": "dipole layers between amorphous silica and largely crystalline hafnia", "design": {"dopant": "Nb", "codopant": "Ge", "share": 50}, "added_cations_1e14_per_cm2": {"Ge": 3.63, "Nb": 3.63}, "method": "Learned potentials made this structure. NEP89 quenched the two films, and PET-MAD relaxed them, and then, with every mass set to 25 u, melted the middle of the stack at 5000 K, held it at 3200 K for 4.5 ps, cooled it to 1400 K in 9 ps and then to 100 K, and relaxed it. r²SCAN at 500 eV (PAW, Γ point, dipole correction) then relaxed it for up to 12 steps, towards 0.12 eV/Å. Atoms tagged 0 stayed where the potentials put them, and those tagged 2 moved as one body. The undoped stacks' and crystalline oxides' values were calculated beforehand in the DFT code, with the same PAW files. A threshold shift is the vacuum step of a blank, which is the same stack with a layer of HfO₂, less this stack's.", "check_against_measurements": "This method missed its check: for six elements, differences between mean shifts were 0.32 V off, where 0.25 was allowed and predicting no change gives 0.44. That supports a large change's direction, and not its size. The other quantities are unchecked. No measured shift was compared for Ge. No measured shift was compared for Nb.", "limits": "There is no silicon channel, gate metal or fixed charge, and the layer was put at the interface by hand. The potentials have no explicit long-range electrostatics. PET-MAD's energies favour large dipoles more than r²SCAN's do, so it probably exaggerates differences between layers. The slab's free faces can set its gap. The melt's height is fixed by an assumed volume for each oxide, which the added thickness mostly repeats.", "note": "This is one small glass. Its step scatters from glass to glass by 0.6 to 1.2 V, depending on the layer, so only the mean of many is a prediction. A state's shares are as the DFT code divides it among the atoms, and another division would give other shares.", "zero_of_the_shifts": "The blank only adds HfO₂ to HfO₂, which should shift nothing, yet its vacuum step lies 0.26 ± 0.05 V from that of the stack with no layer, for an unknown cause. So the zero of these shifts is unsure by about that much, and those from the blank were mostly more negative than the measured ones. This layer's mean shift is negative from the blank and positive from the stack with no layer, so the calculation doesn't show which way it moves a threshold.", "threshold_shift_of_all_cells_V": {"mean": -0.135, "standard_error": 0.064, "cells": 125, "mean_from_the_stack_with_no_layer": 0.124}, "r2SCAN": {"vacuum_step_hafnia_less_silica_eV": -0.855, "slab_gap_eV": 3.219, "highest_filled_state_shares": {"O": 0.95, "Si": 0.0, "Hf": 0.05, "Ge": 0.0, "Nb": 0.0}, "lowest_empty_state_shares": {"O": 0.34, "Si": 0.01, "Hf": 0.04, "Ge": 0.0, "Nb": 0.6}, "threshold_shift_V": -0.573, "largest_force_left_eV_per_angstrom": 0.096, "dopants": {"Ge": {"effective_coordination_number": 4.01, "oxygen_bond_angstrom": 1.757, "share_of_its_oxygens_on_Si": 0.13, "share_of_its_oxygens_on_Hf": 0.73}, "Nb": {"effective_coordination_number": 4.26, "oxygen_bond_angstrom": 1.875, "share_of_its_oxygens_on_Si": 0.33, "share_of_its_oxygens_on_Hf": 0.67}}, "Si_O_Si_bridges": 40, "oxygens_on_one_Si": 16, "O_O_bonds": 0}, "structure_from_the_learned_potentials": {"cell_angstrom": [10.5, 10.5, 30.0], "elements": "O Si Si Si O O O Si O O O Si Si O Si O Si Si Si O Si O O Si O O O Si Si O O O O O Si O O Si O O Si O O O O Si O O Si O O O O Si O Si O O O Si Si O O Si O O O O O O O O O O O O O O O Hf O O O Hf O O O Hf O O Hf O Hf O O O O Hf O O O Hf O O Hf O O Hf Hf Hf O O O Hf O Hf O O O O O Hf Hf Hf Hf O O O Hf Hf O O Hf O O O Hf Hf Hf O Hf O O O Ge O O O Ge O O O O O Ge O Nb Ge Nb Nb O O O Nb O O O O O O", "tags": "00111100000110111001000110100110001110100111110011010100111110001101111012212111111212121221211121122221122121122121221212122111122212221121222111111111111111111111111111", "positions_angstrom": [[3.377, 3.662, 6.159], [4.443, 4.417, 7.143], [7.277, 6.77, 9.202], [5.468, 0.315, 19.592], [6.509, 4.354, 12.538], [2.319, 6.735, 11.903], [4.053, 10.207, 8.608], [3.452, 9.07, 7.605], [10.32, 10.194, 5.973], [0.429, 7.787, 7.256], [9.6, 4.135, 7.471], [1.622, 9.094, 14.065], [3.799, 10.038, 10.3], [0.727, 4.237, 5.515], [6.499, 2.978, 11.655], [6.467, 1.714, 12.645], [1.575, 8.04, 11.337], [1.226, 7.245, 8.604], [0.24, 4.218, 8.589], [6.678, 7.092, 16.052], [5.361, 7.169, 7.087], [0.87, 9.965, 8.428], [9.397, 2.346, 5.482], [8.417, 9.205, 10.507], [0.811, 1.352, 10.191], [4.699, 8.564, 6.701], [9.906, 2.844, 12.584], [9.644, 3.925, 5.884], [10.428, 0.563, 9.103], [2.461, 9.211, 10.72], [9.212, 10.398, 9.831], [4.219, 6.012, 7.02], [7.773, 5.666, 8.115], [6.551, 6.678, 6.095], [2.082, 1.82, 11.078], [5.251, 2.948, 10.681], [10.231, 3.772, 10.03], [0.819, 9.331, 6.928], [6.915, 0.953, 19.119], [2.749, 7.837, 8.443], [1.814, 3.294, 6.362], [8.181, 8.104, 9.362], [3.432, 1.039, 10.717], [1.64, 7.904, 15.191], [7.912, 2.938, 10.842], [3.636, 5.9, 12.365], [6.019, 4.172, 6.75], [0.948, 5.666, 8.701], [7.333, 0.357, 12.689], [4.889, 9.432, 11.317], [9.992, 1.498, 7.849], [9.055, 8.348, 11.711], [1.41, 1.772, 5.952], [3.997, 3.882, 10.254], [2.364, 9.515, 6.477], [7.235, 5.285, 6.605], [0.763, 8.541, 12.721], [2.54, 3.344, 10.749], [0.626, 7.684, 10.075], [9.308, 3.636, 11.327], [7.406, 5.61, 12.076], [4.112, 3.984, 8.668], [5.928, 7.349, 8.615], [10.37, 1.303, 6.268], [6.932, 6.182, 10.658], [5.514, 4.085, 15.542], [1.483, 3.366, 7.96], [7.312, 10.102, 11.275], [6.625, 9.926, 13.839], [8.948, 5.142, 11.834], [4.206, 5.307, 10.971], [8.346, 4.826, 5.489], [2.794, 9.516, 20.059], [3.4, 5.391, 22.701], [10.399, 0.14, 22.698], [8.668, 6.718, 20.952], [6.899, 7.918, 22.51], [4.256, 7.81, 18.251], [8.371, 9.662, 17.264], [3.533, 7.673, 20.172], [5.175, 6.789, 20.897], [1.362, 1.417, 20.717], [3.45, 2.457, 16.243], [10.4, 3.917, 24.086], [1.858, 0.84, 17.914], [8.648, 2.623, 24.458], [4.571, 0.466, 18.234], [1.649, 1.254, 22.98], [3.058, 5.617, 19.414], [5.149, 7.876, 24.466], [3.4, 3.915, 24.083], [3.385, 2.85, 19.029], [5.151, 1.252, 22.98], [3.858, 6.06, 16.022], [1.626, 7.03, 20.892], [4.66, 8.837, 15.39], [3.398, 2.664, 22.497], [8.133, 0.119, 15.449], [5.588, 9.283, 20.062], [1.653, 5.063, 24.517], [3.399, 0.137, 22.694], [8.649, 6.509, 22.997], [1.649, 2.623, 24.451], [0.954, 2.786, 15.041], [3.517, 3.858, 20.636], [8.65, 10.32, 24.514], [10.4, 5.393, 22.705], [6.928, 7.734, 20.384], [10.398, 9.172, 24.093], [10.2, 7.916, 20.444], [3.286, 4.726, 13.431], [5.15, 2.622, 24.452], [10.392, 2.668, 22.499], [4.874, 8.874, 13.275], [5.15, 5.062, 24.516], [8.305, 7.613, 16.985], [10.39, 7.92, 22.511], [8.647, 7.877, 24.472], [9.86, 6.587, 16.469], [6.898, 2.666, 22.498], [8.444, 9.135, 20.274], [8.649, 1.256, 22.983], [6.9, 2.904, 20.316], [5.152, 6.504, 22.994], [6.901, 3.915, 24.085], [0.156, 9.701, 19.364], [8.879, 8.626, 14.867], [8.577, 3.934, 20.304], [8.793, 0.236, 19.128], [3.4, 9.171, 24.089], [6.902, 5.391, 22.702], [1.651, 10.318, 24.511], [10.265, 2.945, 20.301], [5.148, 10.318, 24.512], [1.647, 7.876, 24.464], [8.651, 5.064, 24.518], [3.423, 4.259, 15.34], [10.369, 3.084, 16.827], [6.9, 9.17, 24.092], [3.041, 9.485, 13.476], [1.65, 6.506, 22.994], [6.9, 0.138, 22.698], [3.397, 7.916, 22.509], [1.518, 4.96, 16.012], [1.276, 5.46, 19.451], [6.442, 3.42, 18.297], [10.429, 6.246, 13.876], [6.822, 1.48, 16.037], [1.633, 0.151, 19.531], [8.794, 1.417, 20.831], [7.534, 6.73, 13.243], [0.158, 6.699, 18.934], [8.783, 0.573, 13.422], [0.789, 10.373, 14.534], [0.743, 6.4, 15.473], [5.41, 4.118, 20.764], [9.223, 7.582, 13.402], [3.405, 1.674, 17.764], [6.827, 3.29, 16.539], [0.205, 1.613, 13.865], [1.355, 4.281, 20.827], [7.41, 7.09, 18.595], [0.554, 4.05, 18.51], [4.882, 7.466, 16.549], [9.555, 1.43, 15.715], [4.692, 6.948, 13.007], [1.671, 1.567, 12.624], [9.805, 1.894, 18.445], [5.176, 1.368, 20.804], [8.634, 3.911, 16.395]]}, "structure_after_r2SCAN": {"cell_angstrom": [10.5, 10.5, 30.0], "elements": "O Si Si Si O O O Si O O O Si Si O Si O Si Si Si O Si O O Si O O O Si Si O O O O O Si O O Si O O Si O O O O Si O O Si O O O O Si O Si O O O Si Si O O Si O O O O O O O O O O O O O O O Hf O O O Hf O O O Hf O O Hf O Hf O O O O Hf O O O Hf O O Hf O O Hf Hf Hf O O O Hf O Hf O O O O O Hf Hf Hf Hf O O O Hf Hf O O Hf O O O Hf Hf Hf O Hf O O O Ge O O O Ge O O O O O Ge O Nb Ge Nb Nb O O O Nb O O O O O O", "tags": "00111100000110111001000110100110001110100111110011010100111110001101111012212111111212121221211121122221122121122121221212122111122212221121222111111111111111111111111111", "positions_angstrom": [[3.377, 3.662, 6.159], [4.443, 4.417, 7.143], [7.288, 6.791, 9.198], [5.646, 0.577, 19.56], [6.554, 4.41, 12.553], [2.403, 6.873, 11.912], [4.053, 10.207, 8.608], [3.452, 9.07, 7.605], [10.32, 10.194, 5.973], [0.429, 7.787, 7.256], [9.6, 4.135, 7.471], [1.65, 9.174, 14.023], [3.793, 10.101, 10.279], [0.727, 4.237, 5.515], [6.531, 3.034, 11.672], [6.476, 1.752, 12.637], [1.594, 8.125, 11.326], [1.226, 7.245, 8.604], [0.24, 4.218, 8.589], [6.784, 7.488, 16.037], [5.361, 7.169, 7.087], [0.87, 9.965, 8.428], [9.397, 2.346, 5.482], [8.411, 9.22, 10.509], [0.835, 1.384, 10.154], [4.699, 8.564, 6.701], [9.985, 2.965, 12.616], [9.644, 3.925, 5.884], [10.428, 0.563, 9.103], [2.424, 9.323, 10.687], [9.234, 10.414, 9.87], [4.219, 6.012, 7.02], [7.773, 5.666, 8.115], [6.551, 6.678, 6.095], [2.102, 1.869, 11.035], [5.279, 3.034, 10.702], [10.246, 3.781, 10.032], [0.819, 9.331, 6.928], [7.089, 1.205, 19.07], [2.749, 7.837, 8.443], [1.814, 3.294, 6.362], [8.176, 8.143, 9.333], [3.466, 1.122, 10.647], [1.686, 7.99, 15.152], [7.954, 2.971, 10.884], [3.723, 6.026, 12.323], [6.019, 4.172, 6.75], [0.948, 5.666, 8.701], [7.38, 0.415, 12.677], [4.883, 9.496, 11.289], [9.992, 1.498, 7.849], [9.041, 8.351, 11.701], [1.41, 1.772, 5.952], [4.013, 3.94, 10.258], [2.364, 9.515, 6.477], [7.235, 5.285, 6.605], [0.758, 8.617, 12.7], [2.557, 3.409, 10.758], [0.65, 7.693, 10.082], [9.344, 3.695, 11.346], [7.446, 5.671, 12.093], [4.112, 3.984, 8.668], [5.928, 7.349, 8.615], [10.37, 1.303, 6.268], [6.961, 6.243, 10.674], [5.712, 4.318, 15.466], [1.483, 3.366, 7.96], [7.314, 10.132, 11.274], [6.688, 9.989, 13.835], [8.981, 5.209, 11.811], [4.224, 5.394, 10.921], [8.346, 4.826, 5.489], [2.974, 9.825, 20.05], [3.571, 5.695, 22.66], [10.569, 0.444, 22.657], [8.855, 6.994, 20.906], [7.069, 8.223, 22.47], [4.361, 8.134, 18.224], [8.544, 9.851, 17.246], [3.674, 7.963, 20.156], [5.321, 7.069, 20.858], [1.534, 1.718, 20.681], [3.67, 2.685, 16.216], [10.57, 4.221, 24.046], [2.023, 1.131, 17.888], [8.818, 2.928, 24.417], [4.737, 0.731, 18.216], [1.82, 1.558, 22.94], [3.21, 5.915, 19.361], [5.319, 8.18, 24.425], [3.571, 4.22, 24.043], [3.545, 3.143, 18.994], [5.322, 1.557, 22.94], [3.994, 6.242, 16.083], [1.782, 7.325, 20.86], [4.611, 9.025, 15.34], [3.568, 2.969, 22.456], [8.242, 0.253, 15.422], [5.775, 9.544, 20.016], [1.824, 5.368, 24.477], [3.57, 0.442, 22.654], [8.82, 6.813, 22.957], [1.819, 2.927, 24.41], [1.122, 2.849, 15.029], [3.677, 4.167, 20.598], [8.82, 10.624, 24.474], [10.571, 5.697, 22.664], [7.092, 7.978, 20.348], [10.569, 9.477, 24.052], [10.376, 8.192, 20.408], [3.401, 4.875, 13.416], [5.32, 2.926, 24.412], [10.562, 2.973, 22.459], [4.915, 8.982, 13.25], [5.32, 5.367, 24.475], [8.452, 7.802, 17.0], [10.561, 8.224, 22.471], [8.817, 8.181, 24.432], [9.909, 6.652, 16.416], [7.069, 2.971, 22.457], [8.607, 9.378, 20.203], [8.819, 1.56, 22.942], [7.06, 3.178, 20.263], [5.322, 6.809, 22.953], [7.071, 4.22, 24.045], [0.331, 9.993, 19.369], [9.012, 8.732, 14.836], [8.733, 4.202, 20.239], [8.956, 0.486, 19.092], [3.57, 9.476, 24.049], [7.072, 5.696, 22.662], [1.821, 10.623, 24.471], [10.425, 3.222, 20.257], [5.319, 10.622, 24.472], [1.817, 8.181, 24.424], [8.822, 5.369, 24.478], [3.622, 4.472, 15.322], [10.538, 3.262, 16.78], [7.07, 9.475, 24.051], [3.055, 9.521, 13.381], [1.82, 6.81, 22.954], [7.071, 0.442, 22.657], [3.568, 8.22, 22.468], [1.643, 5.07, 15.958], [1.427, 5.722, 19.347], [6.587, 3.625, 18.227], [10.507, 6.285, 13.842], [6.941, 1.632, 15.974], [1.805, 0.441, 19.508], [8.962, 1.686, 20.783], [7.6, 6.752, 13.293], [0.358, 7.022, 18.851], [8.84, 0.668, 13.37], [0.854, 10.459, 14.53], [0.809, 6.483, 15.436], [5.571, 4.394, 20.695], [9.282, 7.623, 13.408], [3.582, 1.942, 17.751], [6.973, 3.45, 16.472], [0.298, 1.714, 13.865], [1.49, 4.582, 20.757], [7.516, 7.26, 18.571], [0.682, 4.32, 18.436], [4.965, 7.725, 16.542], [9.648, 1.582, 15.657], [4.815, 7.057, 12.937], [1.715, 1.586, 12.578], [9.995, 2.124, 18.403], [5.356, 1.636, 20.766], [8.78, 4.032, 16.318]]}, "run_times": ["melt and quench of 2 cells with the learned potential PET-MAD, 64 runs (170 atoms): 2,487 to 5,472 s each on 4 vCPUs (AMD EPYC, Intel Xeon).", "r²SCAN relaxation, 128 runs (170 atoms): 121 to 1,749 s each on 16 vCPUs (AMD EPYC, Intel Xeon).", "HSE06 single point, 4 runs (170 atoms): 461 to 986 s each on 16 vCPUs (AMD EPYC, Intel Xeon)."]}